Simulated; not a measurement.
{"material": "amorphous SiO₂/largely crystalline HfO₂ with an oxide layer of Th, at 10.9×10¹⁴ cations/cm²", "family": "thinner and thicker dipole layers between amorphous silica and largely crystalline hafnia", "design": {"dopant": "Th", "codopant": null, "share": 50, "cations": 12}, "added_cations_1e14_per_cm2": {"Th": 10.88}, "method": "Learned potentials made this structure. NEP89 quenched the two films, and PET-MAD relaxed them, and then, with every mass set to 25 u, melted the middle of the stack at 5000 K, held it at 3200 K for 4.5 ps, cooled it to 1400 K in 9 ps and then to 100 K, and relaxed it. r²SCAN at 500 eV (PAW, Γ point, dipole correction) then relaxed it for up to 12 steps, towards 0.12 eV/Å. Atoms tagged 0 stayed where the potentials put them, and those tagged 2 moved as one body. The undoped stacks' and crystalline oxides' values were calculated beforehand in the DFT code, with the same PAW files. A threshold shift is the vacuum step of a blank, which is the same stack with a layer of HfO₂, less this stack's. The blank's layer has as many cations as this one. What HSE06 adds to the blank is taken from a blank with eight. No cell was tested for whether bonds still join the silica to the hafnia.", "check_against_measurements": "At this dose the method failed its check. With La, Al and Y, mean shifts from the blank were 0.37 V off, where predicting no shift gives 0.29, though the three came out in the measured order. From the stack with no layer, which wasn't the check's zero, they were 0.20 V off. The measured values were interpolated or scaled from other doses, and the other elements and quantities are unchecked at this one. No measured shift was compared for Th.", "limits": "There is no silicon channel, gate metal or fixed charge, and the layer was put at the interface by hand. The potentials have no explicit long-range electrostatics. PET-MAD's energies favour large dipoles more than r²SCAN's do, so it probably exaggerates differences between layers. The slab's free faces can set its gap. The melt's height is fixed by an assumed volume for each oxide, which the added thickness mostly repeats.", "note": "This is one small glass. Its step scatters from glass to glass by 0.6 to 1.2 V, depending on the layer, so only the mean of many is a prediction. A state's shares are as the DFT code divides it among the atoms, and another division would give other shares.", "zero_of_the_shifts": "The blank only adds HfO₂ to HfO₂, which should shift nothing, yet its vacuum step lies 0.41 ± 0.05 V from that of the stack with no layer, for an unknown cause. So the zero of these shifts is unsure by about that much, and those from the blank were mostly more negative than the measured ones.", "threshold_shift_of_all_cells_V": {"mean": -0.515, "standard_error": 0.069, "cells": 127, "mean_from_the_stack_with_no_layer": -0.105}, "r2SCAN": {"vacuum_step_hafnia_less_silica_eV": -0.271, "slab_gap_eV": 4.362, "highest_filled_state_shares": {"O": 0.95, "Si": 0.0, "Hf": 0.04, "Th": 0.01}, "lowest_empty_state_shares": {"O": 0.55, "Si": 0.12, "Hf": 0.05, "Th": 0.28}, "threshold_shift_V": -0.98, "largest_force_left_eV_per_angstrom": 0.12, "dopants": {"Th": {"effective_coordination_number": 6.03, "oxygen_bond_angstrom": 2.354, "share_of_its_oxygens_on_Si": 0.4, "share_of_its_oxygens_on_Hf": 0.4}}, "Si_O_Si_bridges": 40, "oxygens_on_one_Si": 16, "O_O_bonds": 0}, "structure_from_the_learned_potentials": {"cell_angstrom": [10.5, 10.5, 31.0], "elements": "O O O O Si O O Si Si Si O O Si O O O O Si Si O O O O O Si Si O Si O O O O O Si Si Si O Si Si Si Si O O O O O O Si O O O O O O O O O O Si Si Si O O Si O O Si O O O Si O O O Hf O O Hf O O O Hf O O Hf O Hf Hf O O O O Hf Hf Hf O O O Hf Hf O O O O O O O Hf Hf Hf Hf O O Hf Hf O O O O Hf O O Hf Hf O Hf O Hf O O O Hf O O O O O O Hf O O O O O O O O O O O O O O Th O O Th O O O O Th O O O Th O Th O O Th Th Th Th O Th O O Th Th", "tags": "010010111110011101101110100110101000000001110010011010100001000001101110212112121222212221121112211222222211111112221111121121121212121222221211111111111111111111111111111111111111", "positions_angstrom": [[6.782, 2.084, 7.267], [9.019, 8.676, 10.558], [2.41, 1.189, 8.065], [6.141, 0.869, 5.028], [5.734, 0.888, 16.795], [6.708, 7.78, 6.296], [0.123, 5.216, 12.999], [5.833, 6.319, 10.908], [10.436, 5.027, 9.605], [4.298, 9.812, 14.635], [9.99, 9.478, 18.187], [4.824, 8.987, 5.149], [7.979, 6.825, 6.714], [5.231, 2.561, 11.684], [4.692, 5.968, 9.811], [3.856, 0.384, 13.51], [10.348, 5.186, 7.95], [2.316, 0.555, 9.528], [8.472, 7.411, 9.672], [9.706, 1.882, 7.67], [1.226, 1.373, 10.46], [1.615, 10.248, 14.708], [9.315, 6.087, 10.152], [5.014, 4.557, 7.465], [4.745, 2.099, 10.228], [10.426, 5.354, 6.334], [1.465, 5.712, 5.882], [10.236, 2.067, 10.74], [2.052, 9.481, 9.181], [2.702, 5.34, 8.16], [5.153, 4.45, 13.586], [10.083, 3.88, 5.778], [10.03, 3.504, 10.035], [9.359, 0.531, 8.504], [7.016, 2.098, 5.655], [4.957, 0.007, 5.756], [5.346, 5.989, 5.206], [6.513, 0.741, 8.125], [1.21, 9.049, 7.788], [5.143, 7.518, 5.816], [9.977, 2.309, 6.124], [6.94, 7.179, 10.111], [10.123, 2.053, 12.337], [0.66, 2.139, 14.866], [9.336, 6.486, 5.839], [7.905, 10.429, 8.143], [3.625, 0.911, 10.412], [2.366, 6.455, 7.033], [0.948, 1.643, 5.789], [4.433, 0.079, 16.081], [5.981, 1.318, 9.53], [7.331, 5.355, 6.903], [0.418, 9.589, 12.318], [8.602, 1.874, 5.315], [4.092, 3.41, 9.51], [1.222, 7.476, 7.578], [6.362, 3.542, 5.254], [3.753, 7.246, 6.679], [2.174, 0.802, 6.469], [1.563, 5.1, 12.208], [5.979, 4.816, 6.184], [10.334, 9.829, 8.063], [5.356, 10.391, 7.354], [4.13, 4.898, 8.781], [1.809, 9.721, 6.44], [1.258, 5.29, 10.575], [6.02, 3.716, 12.476], [3.577, 0.885, 5.648], [9.267, 0.98, 10.046], [5.235, 7.054, 12.171], [9.341, 9.185, 12.106], [8.545, 7.534, 8.034], [7.585, 5.595, 24.146], [0.608, 4.573, 20.162], [2.333, 6.714, 24.442], [1.069, 7.448, 19.946], [2.242, 10.119, 18.769], [9.335, 1.462, 24.444], [9.368, 1.636, 22.269], [7.582, 8.121, 23.954], [7.339, 1.569, 20.297], [4.083, 4.13, 25.542], [4.075, 2.874, 23.959], [5.833, 8.086, 25.905], [2.332, 1.465, 24.444], [6.207, 0.026, 18.137], [5.835, 6.712, 24.437], [4.082, 9.379, 25.54], [2.336, 5.28, 25.972], [0.631, 1.992, 20.146], [7.0, 0.799, 15.697], [0.58, 8.12, 23.956], [0.012, 3.479, 18.561], [2.983, 8.08, 18.558], [4.006, 2.98, 21.712], [5.836, 5.278, 25.966], [0.581, 2.871, 23.961], [8.57, 3.798, 19.087], [2.104, 0.479, 20.616], [5.834, 1.463, 24.442], [9.334, 2.835, 25.914], [2.331, 8.087, 25.912], [5.833, 0.027, 25.969], [2.334, 0.029, 25.97], [4.083, 0.348, 24.15], [7.583, 2.87, 23.958], [2.32, 6.901, 22.27], [0.427, 3.244, 21.852], [7.663, 2.791, 21.923], [0.72, 8.223, 21.799], [4.205, 8.162, 21.782], [5.835, 6.899, 22.312], [7.038, 6.579, 14.612], [0.583, 9.376, 25.541], [7.584, 9.375, 25.539], [9.334, 0.025, 25.97], [9.108, 4.152, 21.87], [7.534, 9.37, 20.24], [1.758, 3.183, 17.335], [5.762, 0.3, 20.547], [9.362, 7.441, 22.214], [7.584, 0.346, 24.152], [7.08, 4.899, 19.688], [7.442, 8.016, 21.809], [9.332, 8.084, 25.908], [2.334, 5.615, 20.498], [4.462, 7.82, 17.308], [7.585, 4.129, 25.539], [4.008, 1.385, 20.377], [9.332, 5.278, 25.968], [2.569, 9.41, 21.771], [0.584, 4.127, 25.545], [1.548, 8.343, 16.891], [5.832, 2.838, 25.91], [0.234, 9.981, 20.999], [0.584, 0.344, 24.151], [0.585, 5.593, 24.152], [2.332, 2.838, 25.916], [9.335, 6.712, 24.439], [4.075, 8.123, 23.956], [3.644, 4.07, 19.946], [4.082, 5.597, 24.151], [5.82, 9.462, 22.075], [7.515, 6.786, 20.105], [2.315, 4.214, 22.062], [9.173, 7.845, 13.111], [3.344, 8.443, 14.565], [3.885, 6.95, 20.178], [10.34, 5.013, 17.298], [2.307, 1.726, 22.277], [5.897, 5.449, 18.238], [3.162, 5.148, 15.646], [10.4, 6.741, 15.355], [6.321, 8.058, 18.425], [6.587, 4.932, 11.448], [6.115, 4.003, 21.174], [1.119, 8.143, 14.103], [7.432, 3.207, 13.091], [2.423, 6.022, 18.342], [5.195, 2.372, 17.183], [2.117, 3.638, 12.677], [7.822, 8.84, 14.951], [2.383, 6.331, 12.934], [9.602, 10.185, 15.386], [5.741, 1.697, 22.312], [9.197, 0.463, 19.654], [9.154, 3.94, 14.96], [8.805, 1.728, 14.367], [9.918, 1.667, 17.764], [8.067, 7.875, 17.036], [10.306, 7.24, 17.732], [4.629, 6.526, 14.249], [1.888, 1.317, 13.082], [0.961, 0.242, 16.826], [5.695, 8.99, 14.412], [0.981, 4.418, 15.396], [4.629, 9.168, 19.841], [8.366, 10.245, 12.877], [8.482, 5.419, 13.481], [3.925, 4.214, 17.661]]}, "structure_after_r2SCAN": {"cell_angstrom": [10.5, 10.5, 31.0], "elements": "O O O O Si O O Si Si Si O O Si O O O O Si Si O O O O O Si Si O Si O O O O O Si Si Si O Si Si Si Si O O O O O O Si O O O O O O O O O O Si Si Si O O Si O O Si O O O Si O O O Hf O O Hf O O O Hf O O Hf O Hf Hf O O O O Hf Hf Hf O O O Hf Hf O O O O O O O Hf Hf Hf Hf O O Hf Hf O O O O Hf O O Hf Hf O Hf O Hf O O O Hf O O O O O O Hf O O O O O O O O O O O O O O Th O O Th O O O O Th O O O Th O Th O O Th Th Th Th O Th O O Th Th", "tags": "010010111110011101101110100110101000000001110010011010100001000001101110212112121222212221121112211222222211111112221111121121121212121222221211111111111111111111111111111111111111", "positions_angstrom": [[6.782, 2.084, 7.267], [9.073, 8.728, 10.407], [2.41, 1.189, 8.065], [6.141, 0.869, 5.028], [5.719, 0.815, 16.539], [6.708, 7.78, 6.296], [0.106, 5.106, 12.819], [5.827, 6.307, 10.871], [10.439, 5.037, 9.589], [4.291, 9.769, 14.399], [9.944, 9.45, 17.899], [4.824, 8.987, 5.149], [7.979, 6.825, 6.714], [5.177, 2.548, 11.689], [4.71, 6.028, 9.725], [3.953, 0.341, 13.247], [10.348, 5.186, 7.95], [2.309, 0.535, 9.509], [8.482, 7.413, 9.663], [9.706, 1.882, 7.67], [1.2, 1.368, 10.374], [1.769, 10.285, 14.548], [9.314, 6.085, 10.144], [5.014, 4.557, 7.465], [4.724, 2.098, 10.225], [10.426, 5.354, 6.334], [1.465, 5.712, 5.882], [10.228, 2.078, 10.691], [2.068, 9.462, 9.166], [2.702, 5.34, 8.16], [5.349, 4.427, 13.588], [10.083, 3.88, 5.778], [10.029, 3.516, 9.998], [9.359, 0.531, 8.504], [7.016, 2.098, 5.655], [4.957, 0.007, 5.756], [5.346, 5.989, 5.206], [6.513, 0.741, 8.125], [1.21, 9.049, 7.788], [5.143, 7.518, 5.816], [9.977, 2.309, 6.124], [6.966, 7.204, 10.155], [10.165, 2.052, 12.272], [0.715, 2.12, 14.678], [9.336, 6.486, 5.839], [7.905, 10.429, 8.143], [3.599, 0.913, 10.402], [2.366, 6.455, 7.033], [0.948, 1.643, 5.789], [4.401, 0.046, 15.846], [5.958, 1.325, 9.516], [7.331, 5.355, 6.903], [0.439, 9.597, 12.196], [8.602, 1.874, 5.315], [4.084, 3.418, 9.508], [1.222, 7.476, 7.578], [6.362, 3.542, 5.254], [3.753, 7.246, 6.679], [2.174, 0.802, 6.469], [1.581, 5.083, 12.104], [5.979, 4.816, 6.184], [10.334, 9.829, 8.063], [5.356, 10.391, 7.354], [4.13, 4.898, 8.781], [1.809, 9.721, 6.44], [1.298, 5.319, 10.475], [6.076, 3.679, 12.394], [3.577, 0.885, 5.648], [9.229, 1.0, 10.031], [5.185, 6.991, 12.132], [9.363, 9.213, 11.962], [8.545, 7.534, 8.034], [7.412, 5.48, 23.794], [0.455, 4.461, 19.854], [2.16, 6.599, 24.091], [0.904, 7.334, 19.607], [2.171, 9.998, 18.461], [9.162, 1.348, 24.092], [9.198, 1.523, 21.908], [7.41, 8.006, 23.602], [7.156, 1.468, 19.972], [3.91, 4.016, 25.191], [3.902, 2.759, 23.608], [5.661, 7.972, 25.554], [2.16, 1.35, 24.092], [6.199, -0.088, 17.839], [5.662, 6.598, 24.086], [3.91, 9.265, 25.189], [2.163, 5.165, 25.621], [0.472, 1.868, 19.775], [6.988, 0.752, 15.449], [0.408, 8.006, 23.605], [-0.138, 3.385, 18.246], [2.853, 7.94, 18.182], [3.832, 2.862, 21.388], [5.664, 5.164, 25.614], [0.409, 2.756, 23.61], [8.426, 3.652, 18.798], [1.924, 0.352, 20.296], [5.662, 1.348, 24.091], [9.162, 2.72, 25.562], [2.158, 7.972, 25.56], [5.661, -0.088, 25.617], [2.162, -0.086, 25.618], [3.91, 0.233, 23.799], [7.41, 2.756, 23.607], [2.152, 6.789, 21.924], [0.268, 3.125, 21.512], [7.511, 2.697, 21.587], [0.55, 8.126, 21.45], [4.044, 8.056, 21.442], [5.674, 6.792, 21.95], [7.041, 6.599, 14.473], [0.411, 9.261, 25.189], [7.412, 9.26, 25.188], [9.162, -0.089, 25.619], [8.964, 4.05, 21.562], [7.4, 9.273, 19.948], [1.674, 3.05, 17.099], [5.599, 0.206, 20.251], [9.202, 7.323, 21.877], [7.412, 0.231, 23.8], [6.967, 4.801, 19.368], [7.292, 7.908, 21.48], [9.16, 7.969, 25.557], [2.169, 5.51, 20.185], [4.342, 7.662, 16.932], [7.413, 4.014, 25.187], [3.839, 1.27, 20.056], [9.16, 5.163, 25.616], [2.408, 9.295, 21.44], [0.412, 4.013, 25.194], [1.442, 8.245, 16.547], [5.66, 2.724, 25.559], [0.059, 9.872, 20.657], [0.412, 0.23, 23.799], [0.413, 5.478, 23.8], [2.16, 2.723, 25.564], [9.163, 6.597, 24.087], [3.902, 8.008, 23.605], [3.526, 3.997, 19.677], [3.91, 5.482, 23.8], [5.642, 9.359, 21.767], [7.415, 6.689, 19.761], [2.146, 4.103, 21.75], [9.152, 7.842, 12.89], [3.342, 8.408, 14.31], [3.72, 6.855, 19.832], [10.257, 4.959, 17.049], [2.122, 1.612, 21.934], [5.786, 5.348, 17.922], [3.163, 4.996, 15.436], [10.197, 6.719, 15.096], [6.167, 7.96, 18.15], [6.547, 4.879, 11.308], [5.988, 3.917, 20.83], [1.083, 8.171, 14.008], [7.517, 3.126, 12.858], [2.297, 5.895, 18.015], [5.199, 2.286, 16.955], [2.192, 3.632, 12.512], [7.826, 8.818, 14.739], [2.33, 6.303, 12.9], [9.718, 10.04, 15.1], [5.575, 1.601, 21.976], [8.995, 0.379, 19.282], [9.16, 3.883, 14.78], [8.808, 1.702, 14.217], [9.74, 1.612, 17.358], [7.962, 7.859, 16.844], [10.136, 7.194, 17.472], [4.632, 6.48, 14.235], [1.972, 1.308, 12.919], [0.956, 0.276, 16.593], [5.691, 8.943, 14.261], [0.948, 4.361, 15.18], [4.521, 9.05, 19.489], [8.358, 10.261, 12.695], [8.479, 5.437, 13.354], [3.832, 4.082, 17.432]]}, "run_times": ["melt and quench of 2 cells with the learned potential PET-MAD, 64 runs (180 atoms): 2,198 to 5,347 s each on 4 vCPUs (AMD EPYC, Intel Xeon).", "r²SCAN relaxation, 127 runs (180 atoms): 214 to 1,680 s each on 16 vCPUs (AMD EPYC, Intel Xeon).", "HSE06 single point, 4 runs (180 atoms): 546 to 1,137 s each on 16 vCPUs (AMD EPYC, Intel Xeon)."]}